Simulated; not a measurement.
{"formula": "Mn2FeAl3", "space_group": "P4/mmm", "property": "surface energy and work function", "of": {"face": "(1 0 0)", "terminations": ["Mn2Fe, with 3 Al at 1.36 Å beneath it as cut", "3 Al, with Mn2Fe at 1.36 Å beneath it as cut"]}, "method": {"name": "r²SCAN on a slab", "program": "dft", "known_error": "In our r²SCAN tests on four faces of Fe and Ni, work functions were 0.25 to 1.0 eV too low, and Fe's mean surface energy matched measurement; other magnets' are untested."}, "notes": ["The slab was started in the crystal's magnetic order, and no other was tried at the face.", "The surface stress is rough: in our test on one face of a metal, it went from 0.8 to 1.9 N/m with the mesh and the thickness.", "The moments are sizes, for each element's outermost atoms, however deep those lie. Each is within a sphere whose radius is about 0.4 of its atom's shortest bond, so a change in that bond at the face changes the value by that alone.", "The slab's two sides differ, so its energy and stress are their means, and any pair of numbers is in the order of the terminations.", "The slab is bare and stoichiometric. A learned potential (PET-OMat) chose its cut and starting positions, from which r²SCAN relaxed it, with its middle held. A reconstruction may have been missed, and no other thickness was tried.", "The remaining notes are on the crystal's structure and ground state.", "r²SCAN puts the magnetic metals Cr, Fe and Co too low in energy beside many of their compounds, so one that has been made can seem unstable, most of all where that element is among its competing phases.", "r²SCAN can give a metal moments that are too large, or that the real one lacks, and can choose the wrong order."], "structure": {"cell": {"a": 2.717, "c": 10.779}, "sites": [["Mn", "2g", 0, 0, 0.3319], ["Fe", "1a", 0, 0, 0], ["Al", "1d", 0.5, 0.5, 0.5], ["Al", "2h", 0.5, 0.5, 0.1657]], "relaxed_in": "r²SCAN", "starting_structure": "a calculated one from the Alexandria database", "slab": {"atoms": 24, "thickness_A": 10.9, "surface_cell": {"a": 2.72, "b": 10.78, "gamma": 90.0}}}, "values": {"mean_surface_energy_J_per_m2": 2.0, "work_function_eV": [3.89, 3.95], "mean_tensile_surface_stress_averaged_over_directions_N_per_m": 0.8, "outer_atoms_move_out_from_slab_middle_A": [{"Mn": 0.12, "Fe": -0.22}, {"Al": -0.01}], "moment_within_spheres_of_topmost_atoms_μB": [{"Mn": 3.85, "Fe": 2.87}, {"Mn": 3.18, "Fe": 2.53}], "their_moment_within_spheres_in_the_crystal_μB": [{"Mn": 2.83, "Fe": 2.61}, {"Mn": 2.83, "Fe": 2.61}]}, "ground_state": {"method": "r²SCAN", "program": "dft", "energy_above_hull_meV_per_atom": 17, "magnetic_order": "ferrimagnetic"}, "notes_on_the_results": {"notes": ["The cut breaks 27.3 Mn–Al (2.63 to 2.64 Å), 13.7 Fe–Al (2.62 Å), 10.2 Al–Al (2.72 Å), 6.8 Mn–Mn (2.72 Å) and 3.4 Fe–Fe (2.72 Å) bonds per nm², for the two new faces together.", "Another cut of this face gives 1.87 J/m²."]}, "run_times": {"this_property": ["The learned potential PET-OMat, first guess at the structure, which DFT may not use (6 atoms): 8 s on 4 vCPUs (Intel Xeon).", "The learned potential PET-OMat, screening and relaxations of candidate slabs, 3 runs (at most 96 atoms): from 31 s (1 face) to 2.8 min (14 faces) on 16 vCPUs, summing to 4.7 min.", "r²SCAN relaxation in a fixed cell (30 atoms, 42 k-points, spin-polarised, cell with vacuum, 6 steps): 70 s on 16 vCPUs (AMD EPYC).", "r²SCAN single point (30 atoms, 80 k-points, spin-polarised, cell with vacuum): 5 s on one H100 GPU.", "r²SCAN single point, 2 runs (6 atoms, spin-polarised): 19 s (2,800 k-points) and 41 s (2,400 k-points) on 4 vCPUs (AMD EPYC 9R45).", "r²SCAN relaxation in a fixed cell, 3 runs (spin-polarised, cell with vacuum): from 28 s (12 atoms, 196 k-points, 5 steps) to 2.1 min (48 atoms, 28 k-points, 6 steps) on 16 vCPUs (AMD EPYC), summing to 4.2 min.", "r²SCAN single point, 5 runs (spin-polarised): from 13 s (6 atoms, 2,880 k-points) to 2.0 min (48 atoms, 60 k-points, cell with vacuum) on 16 vCPUs (AMD EPYC), summing to 4.3 min.", "Together these used 3.9 vCPU-hours and 5 s of an H100.", "These runs were for 4 cuts of its faces together."]}}